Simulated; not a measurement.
{"formula": "Ag3AsS3", "space_group": "C2/c", "property": "band gap", "method": {"name": "HSE06, without phonons or spin–orbit coupling, but for the values that name the coupling", "program": "dft", "known_error": "In our tests on 80 compounds of Cu or Ag, HSE06 missed the measured gap by 0.35 eV on average, and was usually too narrow."}, "notes": ["Coordinates of k are in the reciprocal axes of the conventional cell."], "values": {"band_gap_eV": 2.63, "gap_type": "indirect", "valence_top_at": "Γ", "conduction_bottom_at": "zone-boundary point k = (0.5, 0.5, −0.5)", "least_direct_gap_eV": 2.69, "least_direct_gap_at": "zone-boundary point k = (0.5, 0.5, −0.5)", "band_gap_with_spin_orbit_eV": 2.61}, "measured": ["Measured on Ag3AsS3 (R3c): band gap 2.0 eV (approximate).", "Measured on Ag3AsS3 (R3c): smallest direct gap 2.17 eV (optical absorption)."], "structure": {"cell": {"a": 12.019, "b": 6.366, "c": 16.974, "beta": 110.05}, "sites": [["Ag", "8f", 0.0639, 0.0848, 0.4386], ["Ag", "8f", 0.1377, 0.4587, 0.3651], ["Ag", "8f", 0.133, 0.0355, 0.7133], ["As", "8f", 0.1493, 0.4424, 0.0732], ["S", "8f", 0.0769, 0.3558, 0.1755], ["S", "8f", 0.1584, 0.1965, 0.5863], ["S", "8f", 0.1589, 0.1438, 0.8583]], "relaxed_in": "r²SCAN", "starting_structure": "a measured one from the Crystallography Open Database"}, "ground_state": {"method": "r²SCAN", "program": "dft", "energy_above_hull_meV_per_atom": 0, "band_gap_eV": 2.0, "magnetic_order": "none"}, "notes_on_the_results": {"notes": ["The gap with spin–orbit coupling is HSE06's, less the 0.02 eV that the coupling takes from the gap in r²SCAN on this structure."]}, "run_times": {"this_property": ["HSE06 single point with band energies (28 atoms, 15 k-points, bands at 9 k-points): 96 s on 16 vCPUs (AMD EPYC).", "r²SCAN+SOC single point with band energies (28 atoms, 15 k-points, with a search for the band edges over many further k-points): 46 s on 16 vCPUs (AMD EPYC).", "Together these used 38 vCPU-minutes.", "Of these, the runs added for a study of the band edges with spin–orbit coupling (methods run: r²SCAN+SOC) used 12 vCPU-minutes.", "A calculation may also rest on runs that weren't added for it."]}}